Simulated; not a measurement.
{"formula": "ScTa2B6", "space_group": "P6/mmm", "property": "plasma frequency and Fermi velocity", "method": {"name": "r²SCAN", "program": "The DFT code and BoltzTraP2 26.3.1", "known_error": "In our tests on 28 metals, its plasma frequencies missed the measured ones by 13% in the median and were mostly too high, most of all in the magnets Fe and FeSn, at 1.7 and 2.6 times the measured."}, "notes": ["BoltzTraP2 interpolated the bands from 462 irreducible k-points. The sums over the Fermi surface are at 300 K, without spin–orbit coupling. The plasma frequency is Drude's, unscreened. All electrons are taken to have one mean free path λ, which isn't calculated. Correlations that make electrons heavier are left out."], "caution": "The crystal's structure or ground state is in some doubt; see the notes after the results.", "structure": {"cell": {"a": 5.354, "c": 3.353}, "sites": [["Sc", "1a", 0, 0, 0], ["Ta", "2c", "1/3", "2/3", 0], ["B", "6k", 0.3337, 0, 0.5]], "relaxed_in": "r²SCAN", "starting_structure": "a calculated one from the Alexandria database"}, "values": {"plasma_frequency_eV": 6.53, "rms_fermi_velocity_1e5_m_per_s": 8.85, "resistivity_times_mean_free_path_1e-16_ohm_m2": 10.4, "lowest_plasma_frequency_eV": 6.4, "highest_plasma_frequency_eV": 6.6, "resistivity_times_mean_free_path_along_best_axis_1e-16_ohm_m2": 10.4, "resistivity_times_mean_free_path_along_worst_axis_1e-16_ohm_m2": 10.5}, "ground_state": {"method": "r²SCAN", "program": "dft", "energy_above_hull_meV_per_atom": 15, "magnetic_order": "none"}, "notes_on_the_results": {"notes": ["The plasma frequency is 6.60 eV in the ab plane and 6.40 along c, with a root mean square of 6.53. On their own k-mesh, these sums have 0.19 states per eV and atom at the Fermi level.", "The resistivity times λ is 10.4 × 10⁻¹⁶ Ω m² in the ab plane and 10.5 along c, with a harmonic mean of 10.4.", "The remaining notes are on the crystal's structure and ground state.", "The crystal lies 15 meV per atom above another structure of this formula, one from our own calculations in space group R-3m."]}, "run_times": {"this_property": ["r²SCAN single point with band energies, 2 runs (9 atoms, 768 k-points): 12 s (bands at 96 k-points) and 13 s (bands at 209 k-points) on 4 vCPUs (Intel Xeon).", "r²SCAN single point with band energies, 3 runs (9 atoms, 768 k-points): from 6 s (bands at 320 k-points) to 8 s (bands at 462 k-points) on 16 vCPUs (AMD EPYC), summing to 21 s.", "BoltzTraP2, band interpolation and Boltzmann transport, 3 runs (9 atoms, 4 bands): from 9 s (209 irreducible k-points) to 10 s (462 irreducible k-points) on 4 vCPUs (AMD EPYC), summing to 29 s.", "Together these used 9.2 vCPU-minutes."]}}